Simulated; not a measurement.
{"formula": "SrCaCo(PO4)2", "space_group": "P-1", "property": "surface energy and band edges", "of": {"face": "(0 0 1)", "termination": "Co, with O at 0.33 Å beneath it as cut"}, "method": {"name": "r²SCAN+U (U = 2.3 eV on Co) on a slab, with HSE06 for the band edges that are marked so", "program": "dft", "known_error": "Magnets with a gap are untested, and on ten faces of other crystals ionisation energies were on average 0.8 eV too low in r²SCAN and 0.4 eV off in HSE06, and up to 1.7 and 1.1 too low. No slab in those tests had a U."}, "notes": ["The slab was started in the crystal's magnetic order, and no other was tried at the face.", "The band edges are the crystal's own, and leave out the face's states in the gap.", "The moments are sizes, for each element's outermost atoms, however deep those lie. Each is within a sphere whose radius is about 0.4 of its atom's shortest bond, so a change in that bond at the face changes the value by that alone.", "The cut breaks 10.5 Co–O (1.99 to 2.23 Å) and 5.2 Ca–O (2.29 Å) bonds per nm², for the two new faces together.", "The slab is bare and stoichiometric. A learned potential (PET-OMat) chose its cut and starting positions, from which r²SCAN+U relaxed it, with its middle held. A reconstruction may have been missed.", "The remaining notes are on the crystal's structure and ground state.", "In our tests on oxides, the gap in r²SCAN with a U missed measured ones by 0.5 eV on average, and was about as often too wide as too narrow.", "r²SCAN+U can choose the wrong magnetic order, or give one to a crystal that really has none."], "caution": "Some of these results are doubtful; see the notes after them.", "structure": {"cell": {"a": 5.607, "b": 6.901, "c": 9.411, "alpha": 109.17, "beta": 101.04, "gamma": 99.08}, "sites": [["Sr", "2i", 0.24, 0.1914, 0.4391], ["Ca", "2i", 0.5066, 0.416, 0.1604], ["Co", "2i", 0.1361, 0.8477, 0.0629], ["P", "2i", 0.1088, 0.5816, 0.2785], ["P", "2i", 0.3354, 0.0374, 0.7993], ["O", "2i", 0.0681, 0.4126, 0.1134], ["O", "2i", 0.1184, 0.454, 0.6579], ["O", "2i", 0.122, 0.9683, 0.87], ["O", "2i", 0.1565, 0.8001, 0.2661], ["O", "2i", 0.2344, 0.9959, 0.6279], ["O", "2i", 0.3459, 0.554, 0.3778], ["O", "2i", 0.4592, 0.0884, 0.1807], ["O", "2i", 0.4687, 0.2719, 0.8986]], "relaxed_in": "r²SCAN+U (U = 2.3 eV on Co)", "starting_structure": "a calculated one from the Materials Project", "slab": {"atoms": 156, "thickness_A": 25.7, "surface_cell": {"a": 8.18, "b": 9.55, "gamma": 102.0}}}, "values": {"surface_energy_J_per_m2": 0.63, "ionisation_energy_eV": 5.59, "electron_affinity_eV": 1.96, "ionisation_energy_hse06_eV": 6.1, "electron_affinity_hse06_eV": 1.3, "gap_at_face_eV": 3.3, "empty_surface_states_below_conduction_bottom_eV": 0.33, "tensile_surface_stress_averaged_over_directions_N_per_m": 1.3, "outer_atoms_move_out_from_slab_middle_A": {"Co": -0.33}, "moment_within_spheres_of_topmost_atoms_μB": {"Co": 2.53}, "their_moment_within_spheres_in_the_crystal_μB": {"Co": 2.58}}, "ground_state": {"method": "r²SCAN+U", "program": "dft", "energy_above_hull_meV_per_atom": 18, "magnetic_order": "antiferromagnetic"}, "notes_on_the_results": {"notes": ["In HSE06 the crystal and the slab may have their open shells in different states, so its band edges are less sure.", "The surface stress isn't converged with thickness: a thinner slab gives 1.5 N/m.", "In the slab's middle, the orbitals that have a U started from the crystal's own filling. Near its faces they went on from a thinner slab's, which had started from that too. The free atoms were slightly shaken. Some or all of the outer Co ions ended in another filling than the crystal's. The outer ions' other fillings weren't searched, and one may lie lower."]}, "run_times": {"this_property": ["The learned potential PET-OMat, first guess at the structure, which DFT may not use (52 atoms): 19 s on 4 vCPUs (AMD EPYC).", "The learned potential PET-OMat, screening and relaxations of candidate slabs, 6 runs: from 7 s (at most 96 atoms) to 30 min (at most 200 atoms, 13 faces) on 16 vCPUs (AMD EPYC), summing to 40 min.", "r²SCAN+U relaxation in a fixed cell, 9 runs (spin-polarised): from 2.5 min (52 atoms, 24 k-points, 6 steps) to 13 min (156 atoms, 4 k-points, cell with vacuum, 7 steps) on 16 vCPUs (Intel Xeon), summing to 57 min.", "r²SCAN+U single point, 12 runs (spin-polarised): from 35 s (52 atoms, 24 k-points) to 8.7 min (156 atoms, 9 k-points, cell with vacuum) on 16 vCPUs (Intel Xeon), summing to 36 min.", "r²SCAN+U single point with band energies, 5 runs (spin-polarised): from 19 s (52 atoms, 8 k-points, bands at 1 k-point) to 21 min (156 atoms, 6 k-points, bands at 14 k-points, cell with vacuum) on 16 vCPUs (Intel Xeon), summing to 48 min.", "HSE06 single point (52 atoms, 8 k-points, spin-polarised): 78 s on 32 vCPUs (Intel Xeon).", "HSE06 single point, unfinished (104 atoms, 4 k-points, spin-polarised, cell with vacuum): 20 h on 32 vCPUs (Intel Xeon).", "HSE06 single point, 2 runs (104 atoms, 4 k-points, spin-polarised, cell with vacuum): 5.6 to 8.4 h each on 32 vCPUs (Intel Xeon).", "Together these used 1138 vCPU-hours.", "These runs were for 3 cuts of its faces together."]}}